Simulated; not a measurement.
{"formula": "La6P3SeS2", "space_group": "C2/m", "property": "relaxed structure and formation energy", "method": {"name": "r²SCAN+rVV10", "program": "dft"}, "notes": ["A learned potential took the relaxation's first steps, and DFT finished it. No distortion of lower symmetry was looked for, except any that an order of spins or orbitals brings, so the crystal may be unstable against one.", "The hull is built from a list of measured and predicted phases of these elements, in the same method. Most of those were relaxed by a learned potential and then loosely by DFT, which in a few left the potential's cell as it was.", "The states at the Fermi level are averaged over about 0.1 eV.", "A label such as La1 counts that element's sites, in the structure's order.", "The formation energy is relative to double hcp La, black P (measured enthalpies usually start from red P or else from white P, which lies higher), trigonal Se and orthorhombic S₈.", "Our list of phases has no other structure of this formula, so none was compared."], "values": {"formation_energy_eV_per_atom": -2.172, "energy_above_hull_meV_per_atom": 3, "cohesive_energy_eV_per_atom": 5.91, "band_gap_eV": 0.0, "states_at_fermi_level_per_eV_per_atom": 0.37, "unenhanced_sommerfeld_coefficient_mJ_per_K2_per_mol_of_atoms": 0.87, "density_g_per_cm3": 5.49, "volume_Å3_per_atom": 26.95, "magnetic_order": "none", "dimensions_of_bonding": 3, "is_polar": false, "nearest_neighbours_Å": {"La–P": 2.94, "La–S": 3.01, "La–Se": 3.06}, "neighbours": {"La1": "3 P (2 at 2.97 and 1 at 2.98 Å) and 3 S (1 at 3.01 and 2 at 3.02 Å) [LaP₃S₃ octahedron]", "La2": "3 P (1 at 2.94 and 2 at 2.98 Å), 2 S at 3.02 Å and 1 Se at 3.07 Å [LaP₃S₂Se octahedron]", "La3": "3 P (2 at 2.94 and 1 at 2.97 Å), 1 S at 3.03 Å and 2 Se at 3.06 Å [LaP₃SSe₂ octahedron]", "P1 and P2": "6 La at 2.94 to 2.98 Å", "Se": "6 La (4 at 3.06 and 2 at 3.07 Å)", "S": "6 La (1 at 3.01, 4 at 3.02 and 1 at 3.03 Å)"}, "lowest_mixture_of_other_formulas": [{"formula": "La2PS", "space_group": "R-3m", "share_of_atoms": 0.667, "formation_energy_eV_per_atom": -2.199, "structure_is_by_analogy": true}, {"formula": "La2PSe", "space_group": "R-3m", "share_of_atoms": 0.333, "formation_energy_eV_per_atom": -2.127, "structure_is_from": "Alexandria"}], "energy_above_that_mixture_meV_per_atom": 3}, "structure": {"cell": {"a": 18.493, "b": 4.233, "c": 8.491, "beta": 103.37}, "sites": [["La", "4i", 0.1655, 0, 0.0864], ["La", "4i", 0.1705, 0, 0.5814], ["La", "4i", 0.499, 0, 0.7598], ["P", "2a", 0, 0, 0], ["P", "4i", 0.3339, 0, 0.6673], ["Se", "2c", 0, 0, 0.5], ["S", "4i", 0.3328, 0, 0.1663]], "relaxed_in": "r²SCAN+rVV10", "before_relaxation": {"source": "a calculated one from the Alexandria database", "space_group": "C2/m", "cell": {"a": 18.534, "b": 4.243, "c": 8.496, "beta": 103.49}, "sites": [["La", "4i", 0.1655, 0, 0.0863], ["La", "4i", 0.1706, 0, 0.5813], ["La", "4i", 0.499, 0, 0.7603], ["P", "2a", 0, 0, 0], ["P", "4i", 0.334, 0, 0.6674], ["Se", "2c", 0, 0, 0.5], ["S", "4i", 0.3328, 0, 0.1664]]}}, "notes_on_the_results": {"notes": ["Through its 3 P and 3 S, La1 shares edges with 12 La, and corners with 6 La (La–P/S–La 179 to 180°). Through its 3 P, 1 Se and 2 S, La2 shares edges with 12 La, and corners with 6 La (La–P/S/Se–La 179 to 180°). Through its 3 P, 2 Se and 1 S, La3 shares edges with 12 La, and corners with 6 La (La–P/S/Se–La 179 to 180°).", "No lower state came from starting with parallel spins."], "on_the_method": {"known_error": "On compounds with a large volume per atom in our tests, it missed measured formation enthalpies by 0.06 eV per atom and volumes by 1.7% on average. Its competing phases and elements may have used any of our builds. Put on one zero, their energies agreed within 0.13 meV per atom in nine of ten, but about one magnetic run in fifty ended in another state."}}, "run_times": {"relaxation_and_ground_state": ["The learned potential PET-MAD, first guess at the structure, which DFT may not use (12 atoms): 12 s on 4 vCPUs (AMD EPYC).", "r²SCAN+rVV10 single point (12 atoms, 36 k-points, spin-polarised): 19 s on 4 vCPUs (AMD EPYC).", "r²SCAN+rVV10 single point, 4 runs (12 atoms): from 8 s (120 k-points, light settings) to 15 s (288 k-points) on 16 vCPUs (AMD EPYC), summing to 47 s.", "r²SCAN+rVV10 relaxation (12 atoms, 135 k-points, 4 steps): 17 s on 16 vCPUs (AMD EPYC).", "r²SCAN+rVV10 single point with band energies (12 atoms, 135 k-points, bands at 225 k-points): 21 s on 16 vCPUs (AMD EPYC).", "Together these used 25 vCPU-minutes."]}}